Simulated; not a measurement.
{"material": "ZrGa2", "space_group": "Cmmm (65)", "method": "Plane-wave PAW DFT in our DFT code, on a perfect, fully ordered crystal, which may really be disordered, or stable only at another pressure or temperature. The main method, r²SCAN, relaxed it at 0 K within its space group, and searched its primitive cell for a lower electronic or magnetic state. Its Fermi surface is in r²SCAN, PBEsol, LAK (the meta-GGA of Lebeda, Aschebrock and Kümmel), HSE06 and r²SCAN with spin–orbit coupling, all from that structure and any moments, with no further search. Spin–orbit coupling is left out unless it's named. The interpolated bands were cut into sheets at a row of energies, for a thermal mean at 295 K, and Chambers's formula was summed over the electrons' semiclassical orbits on them, without magnetic breakdown. Except in any section on phonons, the scattering isn't calculated. Every state is assumed to have either the same mean free path λ or the same relaxation time, whose size then cancels from the weak-field Hall coefficient. In r²SCAN with spin–orbit coupling the sheets are the program's coarser ones, since the run with the usual ones failed. The Hall tensors for assumed scattering in r²SCAN with spin–orbit coupling, at 295 K, and any bands' parts of them, come instead from further runs, in which our own code summed the weak-field limit of Chambers's formula over the sheets' triangles, with no orbits. Those sheets were cut at the usual accuracy, though in r²SCAN with spin–orbit coupling without the program's optional refinement.", "definitions": "The Hall tensor R is that of E = (R B) × J, and is negative for electrons. Its mean is a third of its trace. The Hall density is 1/|eR|, from that mean, and counts the carriers only for a single round pocket. ρλ is the resistivity times an equal path, and its mean is that of the mean conductivity. The Hall mobility is the size of the mean R over the mean resistivity, so in an anisotropic metal it mixes directions. It's left out where the anisotropy is extreme, or puts it above the mobility for every choice of axes. The ballistic conductance is per area of the named plane. x lies along a, y in the plane of a and b, and z at right angles to both.", "tests": "Our tests, as shares of a Hall tensor's largest component (or of 0.5e-10 m³/C, if that is more), for assumed scattering: in the main method, finer meshes and sheets moved about 4,000 metals' tensors at 0 K by a median 0.3%, about one in 100 by over 10%, and the worst by 56%. Our own sum over the triangles stands in for the orbits where the usual sheets failed, where ρλ differs over tenfold between directions, or where the tensors at 0 and 295 K lie very far apart. In PBEsol, VASP with BoltzTraP2 repeated 131 cells of up to 8 atoms within a median 2.5% for equal paths and 5% for equal times, though a tenth were over about 20% off, and the worst 73%. The finer settings moved the mean transverse magnetoresistance at 100 T nm by a median 0.3% of itself and up to 20%, where it's over 0.001%. HSE06's k-mesh is twice as coarse as the others', and neither it nor the phonons' meshes were tested.", "lab_check": "Our Hall coefficients missed their lab check, which was fixed beforehand for equal paths. In 15 nonmagnetic compounds at room temperature, two of them silicides and none an aluminide, the main method's differed from the measured ones by a median 59%, with one sign wrong, and 5 of 14 elements' signs were wrong too. For equal times the compounds' differed by 57%, with no sign wrong. With the phonons' own scattering they differed by 39%, with no sign wrong, in the 14 that gave a value. Most of the measurements are of films or were read off figures, and three doubtful ones were left out. Other studies of three of our worst misses, which we looked for only afterwards, differ from those used by up to tenfold and lie nearer to ours, so these figures may overstate our errors up to twofold.", "series": ["The Ga–Zr system: Hall coefficients"], "doubts": ["Some of these results are doubtful; see the notes after them."], "with_the_phonons'_scattering": {"method": "The linearised Boltzmann equation was solved at 295 K, at each functional's own 0 K lattice and without spin–orbit coupling, with harmonic phonons and their couplings from density-functional perturbation theory. It leaves out thermal expansion, anharmonicity, defects and all other scattering. The mean free path is ρλ over the resistivity, averaged over three axes.", "by_method": {"r²SCAN": {"Hall_coefficient_1e-10_m3_C": {"field along a": -2.35, "field along b": 3.95, "field along c": 3.01, "mean": 1.54}, "resistivity_uohm_cm": {"along a": 16.9, "along b": 18.8, "along c": 29.5, "mean": 20.5}, "mean_free_path_nm": 8.93, "Hall_mobility_cm2_V_s": 7.5, "cell_lengths_A": [3.985, 12.917, 4.128]}}, "the_resistivity's_lab_check": "This method missed its lab check. At room temperature the main method differed from the measured phonon-limited resistivities of 10 compounds by a factor of 1.6 on average (7 too low). Studies of one compound can differ by 70%. It differed from 16 less certain values, most of which include defects' resistance, by a factor of 1.9 on average (15 too low)."}, "Hall_coefficient_at_295_K_for_assumed_scattering_1e-10_m3_C": {"r²SCAN": {"equal_mean_free_paths": {"field along a": 1.73, "field along b": 6.8, "field along c": 3.65, "mean": 4.06}, "equal_relaxation_times": {"field along a": -3.5, "field along b": 2.57, "field along c": 2.71, "mean": 0.594}}, "PBEsol": {"equal_mean_free_paths": {"field along a": 1.47, "field along b": 6.93, "field along c": 3.44, "mean": 3.95}, "equal_relaxation_times": {"field along a": -4.0, "field along b": 2.71, "field along c": 2.61, "mean": 0.441}}, "LAK": {"equal_mean_free_paths": {"field along a": 1.95, "field along b": 6.99, "field along c": 3.85, "mean": 4.26}, "equal_relaxation_times": {"field along a": -3.06, "field along b": 2.79, "field along c": 3.0, "mean": 0.908}}, "HSE06": {"equal_mean_free_paths": {"field along a": 1.63, "field along b": 7.11, "field along c": 3.66, "mean": 4.13}, "equal_relaxation_times": {"field along a": -3.2, "field along b": 2.56, "field along c": 2.7, "mean": 0.685}}, "r²SCAN with spin–orbit coupling": {"equal_mean_free_paths": {"field along a": 1.85, "field along b": 6.97, "field along c": 3.7, "mean": 4.17}, "equal_relaxation_times": {"field along a": -3.49, "field along b": 2.52, "field along c": 2.68, "mean": 0.568}}}, "its_mean_for_equal_paths": {"sign": "All 5 methods with a value have it positive, though they share that assumption.", "range_across_methods_1e-10_m3_C": 0.31, "as_percent_of_their_mean_size": 7.5}, "from_that_mean": {"r²SCAN": {"sign": "as of holes", "Hall_density_1e22_per_cm3": 1.54, "Hall_density_per_atom": 0.272, "Hall_mobility_for_each_nm_of_path_cm2_V_s": 2.22}, "PBEsol": {"sign": "as of holes", "Hall_density_1e22_per_cm3": 1.58, "Hall_density_per_atom": 0.28, "Hall_mobility_for_each_nm_of_path_cm2_V_s": 2.16}, "LAK": {"sign": "as of holes", "Hall_density_1e22_per_cm3": 1.46, "Hall_density_per_atom": 0.259, "Hall_mobility_for_each_nm_of_path_cm2_V_s": 2.33}, "HSE06": {"sign": "as of holes", "Hall_density_1e22_per_cm3": 1.51, "Hall_density_per_atom": 0.267, "Hall_mobility_for_each_nm_of_path_cm2_V_s": 2.25}, "r²SCAN with spin–orbit coupling": {"sign": "as of holes", "Hall_density_1e22_per_cm3": 1.5, "Hall_density_per_atom": 0.265, "Hall_mobility_for_each_nm_of_path_cm2_V_s": 2.28}}, "by_band_in_r²SCAN_for_equal_paths": {"about": "The bands near the Fermi level, upwards in energy, but for those with next to no part. Two that a screw axis sticks together on a face of the zone count as one.", "bands": [{"percent_of_the_conductivity": 7.0, "part_of_the_mean_Hall_coefficient_1e-10_m3_C": 2.57}, {"percent_of_the_conductivity": 55.7, "part_of_the_mean_Hall_coefficient_1e-10_m3_C": 3.64}, {"percent_of_the_conductivity": 37.3, "part_of_the_mean_Hall_coefficient_1e-10_m3_C": -2.15}]}, "magnetoresistance": {"about": "The rise of the resistivity in a field, in % and to no finer than 0.001, for equal paths. It depends only on the field times the path. A mean is over fields and currents along x, y and z. These values have no lab check.", "transverse_mean": {"r²SCAN": {"100 T nm": 2.3, "1000 T nm": 54.0}, "PBEsol": {"100 T nm": 2.4, "1000 T nm": 54.0}, "LAK": {"100 T nm": 2.2, "1000 T nm": 54.0}, "HSE06": {"100 T nm": 2.3, "1000 T nm": 54.0}, "r²SCAN with spin–orbit coupling": {"100 T nm": 2.2, "1000 T nm": 53.0}}, "longitudinal_mean": {"r²SCAN": {"100 T nm": 1.0, "1000 T nm": 18.0}, "PBEsol": {"100 T nm": 1.1, "1000 T nm": 18.0}, "LAK": {"100 T nm": 0.93, "1000 T nm": 18.0}, "HSE06": {"100 T nm": 0.97, "1000 T nm": 19.0}, "r²SCAN with spin–orbit coupling": {"100 T nm": 0.92, "1000 T nm": 18.0}}, "in_r²SCAN_at_100_T_nm": {"field along x": {"current along x": 0.78, "current along y": 3.0, "current along z": 2.1}, "field along y": {"current along x": 1.3, "current along y": 0.96, "current along z": 2.6}, "field along z": {"current along x": 1.5, "current along y": 3.4, "current along z": 1.2}}}, "Fermi_surface": {"r²SCAN": {"rho_lambda_1e-16_ohm_m2": {"along a": 14.4, "along b": 17.6, "along c": 26.5, "mean": 18.3}, "mean_speed_1e5_m_s": 6.6, "ballistic_conductance_1e15_S_m2": {"(001)": 0.312, "(100)": 0.468, "(010)": 0.419, "(110)": 0.468, "(101)": 0.422, "(011)": 0.327, "(111)": 0.42}}, "PBEsol": {"rho_lambda_1e-16_ohm_m2": {"along a": 14.3, "along b": 17.5, "along c": 26.7, "mean": 18.2}, "mean_speed_1e5_m_s": 6.11, "ballistic_conductance_1e15_S_m2": {"(001)": 0.31, "(100)": 0.468, "(010)": 0.42, "(110)": 0.469, "(101)": 0.422, "(011)": 0.325, "(111)": 0.421}}, "LAK": {"rho_lambda_1e-16_ohm_m2": {"along a": 14.4, "along b": 17.9, "along c": 26.0, "mean": 18.3}, "mean_speed_1e5_m_s": 6.74, "ballistic_conductance_1e15_S_m2": {"(001)": 0.316, "(100)": 0.466, "(010)": 0.415, "(110)": 0.467, "(101)": 0.422, "(011)": 0.329, "(111)": 0.421}}, "HSE06": {"rho_lambda_1e-16_ohm_m2": {"along a": 14.4, "along b": 17.7, "along c": 26.6, "mean": 18.4}, "mean_speed_1e5_m_s": 7.44, "ballistic_conductance_1e15_S_m2": {"(001)": 0.31, "(100)": 0.465, "(010)": 0.416, "(110)": 0.466, "(101)": 0.42, "(011)": 0.325, "(111)": 0.418}}, "r²SCAN with spin–orbit coupling": {"rho_lambda_1e-16_ohm_m2": {"along a": 14.4, "along b": 17.7, "along c": 26.6, "mean": 18.3}, "mean_speed_1e5_m_s": 6.54, "ballistic_conductance_1e15_S_m2": {"(001)": 0.311, "(100)": 0.466, "(010)": 0.416, "(110)": 0.467, "(101)": 0.421, "(011)": 0.325, "(111)": 0.419}}}, "at_0_K": {"Hall_coefficient_1e-10_m3_C": {"r²SCAN": {"equal_mean_free_paths": {"field along a": 2.76, "field along b": 7.66, "field along c": 4.25, "mean": 4.89}, "equal_relaxation_times": {"field along a": -3.03, "field along b": 2.79, "field along c": 2.78, "mean": 0.847}}}, "largest_change_of_a_component_with_finer_meshes_and_sheets_in_r²SCAN": {"equal_mean_free_paths": {"1e-10_m3_C": 0.013, "percent_of_the_largest_component": 0.2}, "equal_relaxation_times": {"1e-10_m3_C": 0.01, "percent_of_the_largest_component": 0.3}}}, "copper_calculated_likewise": {"Hall_coefficient_at_295_K_1e-10_m3_C": {"with_the_phonons'_scattering": {"r²SCAN": -0.399, "PBEsol": -0.389, "RPBE": -0.477}, "equal_mean_free_paths": {"r²SCAN": -0.357, "PBEsol": -0.358, "LAK": -0.35, "HSE06": -0.375}, "equal_relaxation_times": {"r²SCAN": -0.452, "PBEsol": -0.453, "LAK": -0.444, "HSE06": -0.472}}, "transverse_magnetoresistance_at_100_T_nm_percent": {"r²SCAN": 0.027, "PBEsol": 0.027, "LAK": 0.027, "HSE06": 0.028}}, "structure_in_r²SCAN": {"conventional_cell": {"lengths_A": [3.9851, 12.9167, 4.1283], "angles_deg": [90.0, 90.0, 90.0]}, "primitive_vectors_A": [[1.9925, -6.4584, 0.0], [1.9925, 6.4584, 0.0], [0.0, 0.0, 4.1283]], "fractional_sites": [["Zr", 0.6494, 0.3506, 0.0], ["Zr", 0.3506, 0.6494, 0.0], ["Ga", 0.0, 0.0, 0.0], ["Ga", 0.5, 0.5, 0.5], ["Ga", 0.8212, 0.1788, 0.5], ["Ga", 0.1788, 0.8212, 0.5]]}, "notes_on_the_results": {"doubts": ["For a field along at least one axis, the Hall coefficient's sign depends on the scattering."]}, "run_times": ["r²SCAN relaxation of the crystal, with a search for lower electronic states, in our DFT code (6 atoms): 227 s on 32 vCPUs (Intel Xeon).", "r²SCAN Fermi sheets at 295 K, with their orbits in a magnetic field, in our DFT code (6 atoms): 187 s on 16 vCPUs (AMD EPYC).", "r²SCAN Fermi sheets at 0 K, with their orbits in a magnetic field, in our DFT code, 2 runs (6 atoms): 22 to 138 s each on 16 vCPUs (AMD EPYC, Intel Xeon).", "PBEsol Fermi sheets at 295 K, with their orbits in a magnetic field, in our DFT code (6 atoms): 107 s on 16 vCPUs (AMD EPYC 9R45).", "LAK Fermi sheets at 295 K, with their orbits in a magnetic field, in our DFT code (6 atoms): 140 s on 16 vCPUs (AMD EPYC).", "HSE06 Fermi sheets at 295 K, with their orbits in a magnetic field, in our DFT code (6 atoms): 277 s on 16 vCPUs (AMD EPYC 9755).", "r²SCAN with spin–orbit coupling Fermi sheets at 295 K, with their orbits in a magnetic field, in our DFT code, in which at least one calculation stopped for want of memory: 84 s on 16 vCPUs (AMD EPYC).", "r²SCAN with spin–orbit coupling Fermi sheets at 295 K, with their orbits in a magnetic field, in our DFT code (6 atoms): 162 s on 16 vCPUs (Intel Xeon).", "r²SCAN phonons and their Hall coefficient, in our DFT code (6 atoms): 5,631 s on 32 vCPUs (AMD EPYC 9755).", "r²SCAN with spin–orbit coupling Fermi sheets at 295 K, for the sum over their triangles, in our DFT code (6 atoms): 163 s on 16 vCPUs (AMD EPYC)."]}